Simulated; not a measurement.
{"formula": "AgZn2", "space_group": "Cm", "property": "orbital make-up of the electronic states", "method": {"name": "r²SCAN, with Löwdin's projections of the states", "program": "our DFT code", "known_error": "In our tests on 61 crystals, our DFT code and VASP agreed within 0.05 eV on a centre and 1 point on a share nine times in ten, but another choice of orbitals often changes a share by 10 to 60% of itself, and typically moves a centre by 0.1 eV, or by 0.3 for an early metal's d and 0.7 for a metal's p."}, "notes": ["Our DFT code projects the states on free atoms' orbitals, made orthogonal by Löwdin's method, and our own script averages over energy, so counts and shares are approximate.", "A shell's centre is the mean energy of the middle 80% of its filled states, over all its element's atoms, and its marks are the means around their 10% and 90% points. Its count includes its share of the bonds, so a formally empty shell has one too.", "In our tests against measurement (in arXiv:1505.05245 and arXiv:2007.11150), r²SCAN put the d states of Zn and Cd 1.6 to 3.2 eV too high.", "Energies are from the Fermi level, and states are counted down to −12 eV, or −17 for Zn 3d. A shell may have gaps between its marks, so its centre is a mean and needn't be a level. Weight in a distant band can pull a mark far out, and the centre too.", "Densities of states are of both spins, and are converged to about 5%, except beside narrow peaks and in dips. Those at the Fermi level are averaged over about 0.1 eV, so beside a steep edge they take in its tail."], "caution": "Some of these results are doubtful; see the notes after them.", "values": {"filled_shells": {"Ag 4d": {"electrons_per_atom": 9.9, "centre_eV": -5.4, "lower_mark_eV": -6.9, "upper_mark_eV": -4.2}, "Zn 3d": {"electrons_per_atom": 10.0, "centre_eV": -7.79, "lower_mark_eV": -8.3, "upper_mark_eV": -7.1}}, "states_at_the_fermi_level_per_eV_per_atom": 0.23, "mean_states_per_eV_per_atom_in_ranges_from_the_fermi_level": {"−1.5 to 0 eV": 0.27, "−0.3 to 0 eV": 0.24, "0 to 0.3 eV": 0.23, "0 to 1.5 eV": 0.2}, "shares_at_the_fermi_level_percent": {"Ag 4d": 5, "Zn 3d": 1, "the rest": 94}, "states_at_the_fermi_level_per_eV_per_atom_of_its_element": {"Ag 4d": 0.035, "Zn 3d": 0.005}}, "structure": {"cell": {"a": 10.062, "b": 2.837, "c": 6.548, "beta": 103.27}, "sites": [["Ag", "2a", 0, 0, 0], ["Ag", "2a", 0.3248, 0, 0.6502], ["Zn", "2a", 0.0507, 0, 0.6007], ["Zn", "2a", 0.3817, 0, 0.2683], ["Zn", "2a", 0.6615, 0, 0.3261], ["Zn", "2a", 0.7199, 0, 0.9388]], "relaxed_in": "r²SCAN", "starting_structure": "a calculated one from the Alexandria database"}, "ground_state": {"method": "r²SCAN", "program": "our DFT code", "energy_above_hull_meV_per_atom": 18, "magnetic_order": "none"}, "notes_on_the_results": {"notes": ["Within 1.5 eV of the Fermi level the density of states, per eV and atom and averaged over about 0.1 eV, is highest (0.31) at −1.10 eV. Within 1.5 eV of the Fermi level it is lowest (0.17) at +1.10 eV.", "The rest of the states lies in shells that aren't named, such as most elements' outer s, or in no orbital, as between the atoms. At the Fermi level it is so large that the named shells are a poor description. Most metals' empty p shells aren't projected on, so their neighbours' counts and shares take in part of that weight.", "The remaining notes are on the crystal's structure and ground state.", "The crystal lies 18 meV per atom above another structure of this formula, one built by analogy with a form of AgBe₂, in space group Fd-3m."]}, "run_times": {"this_property": ["Our DFT code, r²SCAN single point with density of states (6 atoms, 1,014 k-points, 6,336-point k-mesh for the density of states): 60 s on 16 vCPUs (AMD EPYC)."]}}